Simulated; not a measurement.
{"conductor": "Cu (fcc)", "boundary": "Σ13 (431)[-111] symmetric tilt boundary", "disorientation_deg": 27.8, "guest": "Ta", "series": ["The resistance that guests add to the Σ13 (431)[-111] symmetric tilt boundary of Cu (fcc)", "The resistance that Ta adds to conductors' grain boundaries"], "method": "Landauer transmission at zero bias between two semi-infinite perfect crystals, from plane-wave PAW DFT in our DFT code, in r²SCAN, PBEsol and LAK (the meta-GGA of Lebeda, Aschebrock and Kümmel), all on one structure. The junction's potential comes from a slab of 138 atoms, with about 15 Å or more of each crystal, k-points that span 38 Å or more, a Gaussian smearing of 0.1 eV and no search for lower electronic states. Each crystal's potential comes from a bulk run of its own. The plane waves fade out smoothly around 450 eV in r²SCAN, 360 eV in PBEsol and 570 eV in LAK. The conductance per area, G, is averaged over the electrons' energies at 300 K, with the atoms at rest, and is summed over 445 inequivalent k-points in r²SCAN, which the program refined. With G₁ and G₂ the perfect crystals' ballistic conductances, the specific resistance is 1/G − (1/G₁ + 1/G₂)/2, a formula that takes the arriving electrons' directions to be randomised. 1 fΩ m² is 10⁻¹⁵ Ω m². Those sizes and methods are of the cell with 3.07 guests per nm². The clean boundary has the same cutoffs, in its own repeat.", "structure_found_by": "The clean boundary is flat, ordered and at 0 K. 692 trials on interatomic potentials, ranked by the learned potential PET-MAD, proposed its forms. r²SCAN relaxed the best in a periodic bicrystal, whose boundaries are about 12 Å apart, and this is the lowest that ended soundly, or the simplest that ties with it. It was then set between two perfect crystals at r²SCAN's lattice, which were held at the offset of that bicrystal's grains, and r²SCAN relaxed the 19 Å between them again, in a slab with about 7 Å or more of each. At 1.02 guests per nm², a learned potential proposed the guest's sites, r²SCAN relaxed 7 of them, and the lowest sound one was taken. Each denser cell starts from that site in a smaller repeat, with no new search, so it needn't be the lowest form at its coverage, and whether it would form wasn't calculated. Every cell was relaxed as a bicrystal with guests at one of its two boundaries, whose grains could part and slide, and then between perfect crystals as the clean one was. The guests are an ordered array, and not a random one. The dilute guest had no moment over 0.1 μB, so no cell has spin.", "tests": "On 15 ordered grain boundaries in 11 conductors, 25 Å of each crystal in the slab changed the resistance by at most 0.5%. Relaxing a region about 10 Å thicker around each of those boundaries changed its resistance by at most 2%. As a second code, SIESTA with TBtrans repeated 200 of our smaller ordered boundaries in PBEsol, on the same structures and by the same formula. Of those, 95 had a guest, and 183 were drawn at random. It gave no result on 2 more. Our DFT code's whole resistance differed from SIESTA's by a median 1.3%, and by at most 20%. In seven null tests, in which the guest was the host's own atom in a shaken supercell, the resistance came within 1.5% of the clean boundary's, and our margin for a real change is twice that. Without the refined run, what the guests add in the main method moved by a median 0.2% of the clean boundary's resistance, and by at most 3%, in 51 cells of 19 cases. A null test at copper's coherent twin was then 3.6% off, so without that run the margin is 7% at a boundary that reflects under a tenth.", "lab_check": "We found no usable measurement of what a known amount of an impurity adds to a boundary's resistance. On elemental metals' clean boundaries this method missed its lab check, as in earlier studies, since real polycrystals resisted up to several times as much.", "the_dilute_site": {"about": "In r²SCAN, PBEsol and RPBE, on r²SCAN's structures, scaled to each method's lattice, at a fixed length and at 0 K. A negative energy favours the boundary over the guest's lowest site in the bulk. In 20 tests, twice the area moved such an energy by about 0.04 eV on average (3 to 6% of the mean size), and by 0.2 eV at most. The lab check above isn't of these energies.", "sort": "in place of Cu", "distance_from_the_boundary's_plane_A": 0.0, "segregation_energy_eV": {"r²SCAN": -0.81, "PBEsol": -0.82, "RPBE": -0.57}}, "by_coverage": [{"guests_per_nm2": 1.02, "guests'_spacing_along_their_rows_and_between_those_A": [9.8, 10.0], "doubts": ["Some of these results are doubtful; see the notes after them."], "results": {"r²SCAN": {"specific_resistance_fOhm_m2": 0.33, "conductance_per_fOhm_m2": 0.8374, "perfect_crystal's_ballistic_conductance_per_fOhm_m2": 1.16, "percent_of_channels_reflected": 27.6, "program's_estimate_of_the_k_sum's_error_in_the_conductance_percent": 0.6}, "PBEsol": {"specific_resistance_fOhm_m2": 0.33, "conductance_per_fOhm_m2": 0.8377, "perfect_crystal's_ballistic_conductance_per_fOhm_m2": 1.16, "percent_of_channels_reflected": 27.7, "program's_estimate_of_the_k_sum's_error_in_the_conductance_percent": 0.7}, "LAK": {"specific_resistance_fOhm_m2": 0.33, "conductance_per_fOhm_m2": 0.8363, "perfect_crystal's_ballistic_conductance_per_fOhm_m2": 1.16, "percent_of_channels_reflected": 27.6, "program's_estimate_of_the_k_sum's_error_in_the_conductance_percent": 0.7}}, "clean_boundary's_specific_resistance_fOhm_m2": {"r²SCAN": 0.141, "PBEsol": 0.141, "LAK": 0.146}, "added_resistance_fOhm_m2": {"r²SCAN": 0.189, "PBEsol": 0.189, "LAK": 0.184}, "added_as_percent_of_the_clean": {"r²SCAN": 133, "PBEsol": 134, "LAK": 126}, "agreement": "All 3 methods with a value have it raise the resistance, by 126% to 134%.", "in_r²SCAN": {"guest's_neighbours_within_1.25_times_its_shortest_bonds_A": {"Cu": [2.57, 2.61, 2.64, 2.64, 2.67, 2.67, 2.67, 2.69, 2.69, 3.08, 3.08, 3.08, 3.08, 3.18, 3.18]}, "widening_over_the_clean_boundary_A": 0.04, "grains'_slide_from_the_start_A": 0.0, "largest_change_in_a_distance_under_3.5_A_from_the_start_A": 0.04, "guest's_Bader_charge_e": 1.24}, "notes_on_the_results": {"doubts": ["In r²SCAN and PBEsol and LAK this cell or the clean one lacks the second, refined self-consistent run, so their difference is less sure."]}}, {"guests_per_nm2": 3.07, "guests'_spacing_along_their_rows_and_between_those_A": [5.7, 5.8], "doubts": ["Some of these results are doubtful; see the notes after them."], "results": {"r²SCAN": {"specific_resistance_fOhm_m2": 0.649, "conductance_per_fOhm_m2": 0.6602, "perfect_crystal's_ballistic_conductance_per_fOhm_m2": 1.16, "percent_of_channels_reflected": 42.9, "program's_estimate_of_the_k_sum's_error_in_the_conductance_percent": 0.7}, "PBEsol": {"specific_resistance_fOhm_m2": 0.656, "conductance_per_fOhm_m2": 0.6576, "perfect_crystal's_ballistic_conductance_per_fOhm_m2": 1.16, "percent_of_channels_reflected": 43.1, "program's_estimate_of_the_k_sum's_error_in_the_conductance_percent": 0.6}, "LAK": {"specific_resistance_fOhm_m2": 0.638, "conductance_per_fOhm_m2": 0.6643, "perfect_crystal's_ballistic_conductance_per_fOhm_m2": 1.15, "percent_of_channels_reflected": 42.4, "program's_estimate_of_the_k_sum's_error_in_the_conductance_percent": 0.6}}, "clean_boundary's_specific_resistance_fOhm_m2": {"r²SCAN": 0.141, "PBEsol": 0.141, "LAK": 0.146}, "added_resistance_fOhm_m2": {"r²SCAN": 0.508, "PBEsol": 0.515, "LAK": 0.491}, "added_as_percent_of_the_clean": {"r²SCAN": 359, "PBEsol": 366, "LAK": 336}, "agreement": "All 3 methods with a value have it raise the resistance, by 336% to 366%.", "in_r²SCAN": {"guest's_neighbours_within_1.25_times_its_shortest_bonds_A": {"Cu": [2.58, 2.63, 2.63, 2.64, 2.66, 2.67, 2.67, 2.68, 2.68, 3.11, 3.12, 3.12, 3.13, 3.17, 3.18, 3.2]}, "widening_over_the_clean_boundary_A": 0.08, "grains'_slide_from_the_start_A": 0.01, "largest_change_in_a_distance_under_3.5_A_from_the_start_A": 0.09, "guest's_Bader_charge_e": 1.25}, "notes_on_the_results": {"doubts": ["In r²SCAN and PBEsol and LAK this cell or the clean one lacks the second, refined self-consistent run, so their difference is less sure."]}}], "the_boundary": {"about": "In r²SCAN, for the clean boundary in the periodic bicrystal. A bond joins atoms within 3.05 Å. An atom is disturbed if its neighbours lie, as a root mean square, over a tenth of the shortest bond from their places in either grain.", "lattice_constants_A": [3.576, 3.576, 3.576], "energy_J_m2": 0.94, "excess_volume_A3_per_A2": 0.28, "repeat's_area_A2": 32.6, "the_boundary's_plane_is": "a mirror", "disturbed_atoms_per_nm2": 36.8, "net_bonds_missing_per_nm2": 24.5, "shortest_distances_A": {"bicrystal": {"Cu–Cu": 2.29}, "bulk": {"Cu–Cu": 2.53}}}, "structure_at_3.07_guests_per_nm2": {"guest's_place_among_the_atoms_between_counted_from_0": 27, "repeat_in_the_plane_A": [[6.1932, 0.0, 0.0], [2.0644, 5.2632, 0.0]], "lower_crystal": {"fills_the_heights_below_A": 2.95, "vectors_A": [[2.0644, 5.2632, 0.0], [-6.1932, 0.0, 0.0], [-2.0644, 1.417, 0.3506]], "atoms_A": [["Cu", 6.198, 4.554, 5.931]]}, "atoms_between_A": [["Cu", 2.069, 3.746, 3.124], ["Cu", 6.197, 5.161, 3.475], ["Cu", 2.066, 1.318, 3.829], ["Cu", 6.198, 2.732, 4.179], ["Cu", 4.129, 4.15, 4.527], ["Cu", 6.194, 0.304, 4.886], ["Cu", 4.136, 1.725, 5.219], ["Cu", 2.063, 3.141, 5.584], ["Cu", 6.193, 4.55, 5.928], ["Cu", 2.065, 0.712, 6.276], ["Cu", 6.203, 2.124, 6.652], ["Cu", 4.123, 3.545, 6.973], ["Cu", 2.056, 4.963, 7.357], ["Cu", 4.14, 1.122, 7.651], ["Cu", 2.07, 2.534, 8.054], ["Cu", 6.182, 3.938, 8.386], ["Cu", 2.058, 0.103, 8.706], ["Cu", 6.241, 1.503, 9.172], ["Cu", 4.121, 2.932, 9.415], ["Cu", 1.99, 4.352, 9.837], ["Cu", 4.14, 0.577, 10.031], ["Cu", 2.109, 1.898, 10.571], ["Cu", 6.12, 3.269, 10.861], ["Cu", 4.042, 4.726, 11.061], ["Cu", 6.115, 5.249, 12.246], ["Cu", 1.958, 3.699, 12.249], ["Cu", 4.113, 2.448, 12.251], ["Ta", 6.395, 1.056, 12.256], ["Cu", 4.047, 4.728, 13.437], ["Cu", 6.124, 3.274, 13.64], ["Cu", 2.115, 1.902, 13.929], ["Cu", 4.148, 0.582, 14.462], ["Cu", 1.997, 4.356, 14.661], ["Cu", 4.126, 2.936, 15.084], ["Cu", 6.247, 1.507, 15.326], ["Cu", 2.065, 0.108, 15.791], ["Cu", 6.188, 3.944, 16.111], ["Cu", 2.076, 2.539, 16.445], ["Cu", 4.146, 1.126, 16.846], ["Cu", 2.062, 4.967, 17.142], ["Cu", 4.128, 3.549, 17.525], ["Cu", 6.209, 2.129, 17.846], ["Cu", 2.071, 0.717, 18.222], ["Cu", 6.198, 4.555, 18.57], ["Cu", 2.068, 3.146, 18.914], ["Cu", 4.142, 1.73, 19.279], ["Cu", 6.199, 0.31, 19.612], ["Cu", 4.134, 4.156, 19.971], ["Cu", 6.203, 2.738, 20.319], ["Cu", 2.071, 1.324, 20.669], ["Cu", 6.202, 5.168, 21.023], ["Cu", 2.074, 3.752, 21.374]], "upper_crystal": {"fills_the_heights_above_A": 21.547, "vectors_A": [[-2.0644, -5.2632, 0.0], [6.1932, 0.0, 0.0], [2.0644, -1.417, 0.3506]], "atoms_A": [["Cu", 2.074, 0.714, 18.217]]}}, "run_times": ["r²SCAN relaxation between two leads, in our DFT code (92 atoms): 11 s on one H200.", "r²SCAN relaxation of a bicrystal and its third vector, in our DFT code (204 atoms): 242 s on 32 vCPUs (AMD EPYC 9755).", "r²SCAN relaxation of a bicrystal and its third vector, in our DFT code (204 atoms): 11 s on one H100.", "r²SCAN relaxation between two leads, in our DFT code, 2 runs (92 to 276 atoms): 167 to 717 s each on 32 vCPUs (AMD EPYC, AMD EPYC 9755).", "r²SCAN transmission in our DFT code, 2 runs (138 to 414 atoms): 82 to 477 s each on one H100.", "PBEsol transmission in our DFT code, 2 runs (138 to 414 atoms): 90 to 447 s each on one H100.", "LAK transmission in our DFT code, 2 runs (138 to 414 atoms): 101 to 612 s each on one H100.", "r²SCAN transmission in our DFT code (138 atoms): 2,221 s on 32 vCPUs (Intel Xeon).", "PBEsol transmission in our DFT code (138 atoms): 1,361 s on 32 vCPUs (AMD EPYC).", "LAK transmission in our DFT code (138 atoms): 2,374 s on 32 vCPUs (AMD EPYC).", "r²SCAN relaxation of a bicrystal and its third vector, in our DFT code, 2 runs (68 atoms): 75 to 138 s each on 16 vCPUs (AMD EPYC, Intel Xeon)."]}